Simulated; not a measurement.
{"formula": "CaGa2O4", "space_group": "Pna2_1", "property": "pair of antisites", "of": {"defect": "Ca and Ga on each other's sites", "charge": 0}, "method": {"name": "r²SCAN supercell, relaxed in a fixed cell", "program": "dft", "known_error": "It wasn't checked against measurement; in our tests larger cells changed it by up to 0.52 eV, and may change it by more where the two atoms aren't neighbours or leave their sites."}, "notes": ["Two nearby atoms of unlike elements, from among Ca and Ga, were exchanged in a supercell of 112 atoms that repeats every 12.0 Å, and all atoms were relaxed in the fixed cell.", "Only the neutral defect was calculated, though in a crystal with a gap a charged one may cost less.", "An element's sites are numbered in the order in which the structure lists them.", "The remaining notes are on the crystal's structure and ground state.", "The gap in r²SCAN is typically 20 to 30% too narrow, by our tests."], "structure": {"cell": {"a": 10.329, "b": 7.727, "c": 9.133}, "sites": [["Ca", "4a", 0.1144, 0.0027, 0], ["Ca", "4a", 0.1796, 0.4933, 0.0482], ["Ga", "4a", 0.094, 0.6853, 0.6717], ["Ga", "4a", 0.1166, 0.2838, 0.6729], ["Ga", "4a", 0.129, 0.6917, 0.3448], ["Ga", "4a", 0.1517, 0.2399, 0.3458], ["O", "4a", 0.0314, 0.4764, 0.6081], ["O", "4a", 0.0423, 0.2404, 0.8529], ["O", "4a", 0.047, 0.1729, 0.1944], ["O", "4a", 0.0921, 0.1338, 0.5157], ["O", "4a", 0.1798, 0.6578, 0.8443], ["O", "4a", 0.1974, 0.4706, 0.3193], ["O", "4a", 0.2058, 0.7455, 0.5223], ["O", "4a", 0.2037, 0.7946, 0.1789]], "relaxed_in": "r²SCAN", "starting_structure": "a measured one from the Crystallography Open Database"}, "values": {"energy_to_exchange_two_nearby_atoms_eV": 2.15}, "ground_state": {"method": "r²SCAN", "program": "dft", "energy_above_hull_meV_per_atom": 0, "magnetic_order": "none"}, "notes_on_the_results": {"notes": ["The cheapest pair is Ca2–Ga3 (3.58 Å), whose exchange takes 2.15 eV.", "The mean distance to the atoms that were nearest to each site goes from 2.32 to 2.10 Å with Ga on Ca2's site (4 O, which end at 1.84 to 2.76 Å) and from 1.86 to 2.24 Å with Ca on Ga3's site (4 O). Those atoms are each site's nearest before the swap, and needn't be so afterwards. The distances that shorten by 0.4 Å or more, to under 3.6 Å, are 1 Ga–O from 2.26 to 1.84 Å, 1 Ca–Ca from 3.96 to 3.55 Å, 2 Ca–O from 3.05 to 2.51 Å, 1 Ga–O from 2.63 to 1.97 Å, 1 Ga–O from 4.03 to 3.60 Å, 1 O–O from 3.27 to 2.85 Å and 5 more, which may include new bonds. In all, 2 O move by 0.6 to 0.7 Å.", "The crystal's gap in r²SCAN is 3.77 eV, and the swap leaves 2.0 electrons in it, about 0.4 eV above the valence band. Further filled levels lie up to about 0.2 eV above the valence band.", "A learned potential (PET-OMat) gave DFT its first guesses, and found no other low minimum by pushing the atoms around this pair, leaving aside any in which it goes back. Also relaxed: Ca2–Ga4 (3.36 Å), 0.23 eV higher; Ca2–Ga3 (3.16 Å), 0.37 eV higher; Ca2–Ga2 (3.69 Å), 0.44 eV higher; Ca2–Ga4 (3.18 Å), 0.54 eV higher; Ca2–Ga1 (3.52 Å), 0.66 eV higher; Ca1–Ga3 (3.34 Å), 0.98 eV higher. Further pairs were relaxed only with that potential, which puts Ca2–Ga2 (3.28 Å), Ca1–Ga3 (3.73 Å), Ca1–Ga4 (3.61 Å) and 8 more higher, though it can misrank them."]}, "run_times": {"this_property": ["The learned potential PET-OMat, relaxations of a supercell with an antisite pair (112 atoms, 18 defect positions): 2.1 min on 16 vCPUs (AMD EPYC).", "r²SCAN relaxation in a fixed cell, 8 runs (112 atoms, 4 k-points): from 40 s (6 steps) to 88 s (11 steps) on 16 vCPUs (AMD EPYC), summing to 6.5 min.", "r²SCAN single point, 16 runs: from 28 s (56 atoms, 32 k-points) to 96 s (112 atoms, 16 k-points) on 16 vCPUs (AMD EPYC), summing to 15 min.", "r²SCAN single point (56 atoms, 8 k-points): 35 s on 4 vCPUs (AMD EPYC).", "Together these used 6.2 vCPU-hours.", "Its runs, timed or not, include those on the perfect crystal."]}}